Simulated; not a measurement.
{"formula": "CsBa2Ni2H11", "space_group": "I4/mmm", "property": "orbital make-up of the electronic states", "method": {"name": "r²SCAN, with Löwdin's projections of the states", "program": "our DFT code", "known_error": "In our tests on 61 crystals, our DFT code and VASP agreed within 0.05 eV on a centre and 1 point on a share nine times in ten, but another choice of orbitals often changes a share by 10 to 60% of itself, and typically moves a centre by 0.1 eV, or by 0.3 for an early metal's d and 0.7 for a metal's p."}, "notes": ["Our DFT code projects the states on free atoms' orbitals, made orthogonal by Löwdin's method, and our own script averages over energy, so counts and shares are approximate.", "A shell's centre is the mean energy of the middle 80% of its filled states, over all its element's atoms, and its marks are the means around their 10% and 90% points. Its count includes its share of the bonds, so a formally empty shell has one too.", "Energies are from the valence-band top, and states are counted down to −12 eV, or −17 for Cs 5p and Ba 5p. A shell may have gaps between its marks, so its centre is a mean and needn't be a level. Weight in a distant band can pull a mark far out, and the centre too.", "The shares of the highest filled and the lowest empty state are means over any states that are degenerate with them. Those within 0.3 eV can differ, since a flatter band nearby can outweigh that state.", "The rest of the states lies in shells that aren't named, such as most elements' outer s, or in no orbital, as between the atoms. Most metals' empty p shells aren't projected on, so their neighbours' counts and shares take in part of that weight.", "The empty d shell of Ba is projected on for the shares, and not for the counts.", "The empty d shell of Cs isn't projected on, so the other atoms' shares take in part of that weight.", "The d shell of Ba is wide enough to take in part of the neighbours' states, so its weight in the filled states can be too high.", "These states are calculated without spin–orbit coupling, which would split Ba 5p and Cs 5p."], "caution": "The crystal's structure or ground state is in some doubt; see the notes after the results.", "structure": {"cell": {"a": 5.717, "c": 13.618}, "sites": [["Cs", "2a", 0, 0, 0], ["Ba", "4d", 0, 0.5, 0.25], ["Ni", "4e", 0, 0, 0.377], ["H", "2b", 0, 0, 0.5], ["H", "4e", 0, 0, 0.2506], ["H", "16m", 0.1875, 0.1875, 0.3826]], "relaxed_in": "r²SCAN", "starting_structure": "a calculated one, made by putting other elements into a structure from the Materials Project or the Crystallography Open Database and relaxing it with the learned potential PET-OMat"}, "values": {"filled_shells": {"Cs 5p": {"electrons_per_atom": 6.0, "centre_eV": -9.45, "lower_mark_eV": -9.5, "upper_mark_eV": -9.0}, "Ba 5p": {"electrons_per_atom": 6.0, "centre_eV": -13.53, "lower_mark_eV": -13.9, "upper_mark_eV": -12.6}, "Ni 3d": {"electrons_per_atom": 8.7, "centre_eV": -2.78, "lower_mark_eV": -4.8, "upper_mark_eV": -1.6}, "H 1s": {"electrons_per_atom": 1.4, "centre_eV": -4.01, "lower_mark_eV": -6.6, "upper_mark_eV": -2.7}}, "shares_within_0.3_eV_of_the_valence_band_top_percent": {"Ni 3d": 54, "H 1s": 23, "Ba 5d": 17, "the rest": 6}, "shares_within_0.3_eV_of_the_conduction_band_bottom_percent": {"Ba 5d": 38, "Ni 3d": 31, "H 1s": 21, "the rest": 10}, "shares_of_the_highest_filled_state_percent": {"Ni 3d": 54, "H 1s": 25, "Ba 5d": 17, "the rest": 5}, "shares_of_the_lowest_empty_state_percent": {"Ba 5d": 37, "Ni 3d": 31, "H 1s": 19, "the rest": 13}}, "ground_state": {"method": "r²SCAN", "program": "our DFT code", "energy_above_hull_meV_per_atom": 22, "magnetic_order": "none"}, "notes_on_the_results": {"notes": ["The highest energy at which Cs 5p holds most of the states is −9.33 eV, and the next band begins 1.60 eV above that. The highest energy at which Ba 5p holds most of the states is −13.13 eV, and the next band begins 3.50 eV above that.", "The remaining notes are on the crystal's structure and ground state.", "In r²SCAN, a gap as narrow as this crystal's is often half the real one, or less."]}, "run_times": {"this_property": ["Our DFT code, r²SCAN single point with density of states, 2 runs (16 atoms, 6×6×6 k-mesh, 11×11×11 k-mesh for the density of states): 10 to 13 s each on 16 vCPUs (AMD EPYC).", "Of these, the runs added for the analysis of the shells (methods run: r²SCAN) used 3.5 vCPU-minutes.", "Of these, the runs added for the analysis of the band edges (methods run: r²SCAN) used 2.7 vCPU-minutes.", "A calculation may also rest on runs that weren't added for it."]}}